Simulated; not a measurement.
{"formula": "AlVMoO6", "space_group": "P4_2nm", "property": "lattice thermal conductivity", "of": {"temperature_K": 300}, "method": {"name": "the phonons' Boltzmann equation with three-phonon, four-phonon and isotope scattering but none by spins, and wave-like tunnelling between branches, on forces from r²SCAN+U", "program": "The DFT code, phono3py 4.13 and FourPhonon 1.3, with our own scripts for the force constants", "known_error": "In our test of r²SCAN near 300 K on 44 crystals that are bonded in three dimensions, it lay typically 13% above single crystals' measured values and 50% above polycrystals', and one in ten was off by a factor of 2. None of those was a metal or a magnet, or held hydrogen."}, "notes": ["The crystal is taken as perfectly ordered, and any mixing of its elements on one kind of site, as in a solid solution, would usually lower the conductivity, and greatly if their masses differ widely.", "The conductivity is a mean over directions, for the perfect lattice as it is at 0 K, whether or not that survives to this temperature.", "The force constants were fitted to the forces in 78 randomly displaced supercells, with Born charges found by perturbation theory with PBEsol+U, on the crystal as relaxed in that, with a U of 4.38 eV on Mo and 2.4 eV on V.", "The forces are those of the antiferromagnetic state that was calculated, at 0 K. Heat that the spins carry is left out, and so is their scattering of phonons. That scattering would lower the lattice's part, above all where the spins are disordered. In our test at 300 K, MnF₂, MnO and MnTe, and NiO and Fe₂O₃ with a U, came out at 0.7 to 1.4 times their measured conductivities, but Cr₂O₃ at 3.4 times.", "The strongest bonds set the cubic forces' share, which says little of a loosely held atom.", "The carriers' medians are weighted by the heat that each mode carries, and that of the free path needn't be the product of the other two. These medians follow whichever modes still carry the heat, so more scattering can raise them.", "Branches are counted from the lowest at each wavevector.", "The phonons' mesh has 405 wavevectors, and a listed mode's share of the heat is that of all its equivalent wavevectors together. The modes nearest Γ also stand for the longer waves that the mesh misses, so their shares, and those of the lowest frequencies, depend on the mesh.", "Tunnelling between branches is in the conductivity, and is left out of the shares of the heat and of the medians.", "The heat capacity and the diffusivity too are the vibrations' alone.", "Wavevectors q are in the reciprocal axes of the conventional cell.", "The remaining notes are on the crystal's structure and ground state.", "The gap in r²SCAN+U may be too narrow, but a U on Mo or W can also open a gap in a crystal that is really a metal.", "r²SCAN+U can choose the wrong magnetic order, or give one to a crystal that really has none.", "A U can give moments to a compound with one d electron that really has none, as it does the metal SrVO₃, and VO₂, whose ions really pair."], "values": {"conductivity_W_per_m_K": 7.1, "conductivity_by_axis_W_per_m_K": {"a": 7.1, "b": 7.1, "c": 7.1}, "isotopically_pure_conductivity_W_per_m_K": 7.2, "conductivity_in_100_nm_grains_W_per_m_K": 5.0, "conductivity_by_axis_within_one_100_nm_grain_W_per_m_K": {"a": 5.2, "b": 5.2, "c": 4.7}, "frequency_below_which_heat_is_carried_in_100_nm_grains_cm-1": {"50%": 133, "90%": 307}, "percent_of_heat_by_the_lowest_three_branches_in_100_nm_grains": 48, "lattice_thermal_diffusivity_mm2_per_s": 2.4, "isochoric_heat_capacity_MJ_per_m3_K": 2.99, "heat_carriers": {"median_free_path_nm": 31, "median_speed_km_per_s": 4.3, "median_lifetime_ps": 5.2, "percent_of_heat_capacity_that_carries_half_the_heat": 0.48}, "frequency_below_which_heat_is_carried_cm-1": {"50%": 83, "90%": 269}, "percent_of_heat_by_frequency_cm-1": {"0 to 50": 15, "50 to 100": 41, "100 to 150": 15, "150 to 200": 12, "200 to 250": 5, "250 to 300": 5, "300 to 350": 3, "over 350": 5}, "percent_of_heat_by_branch": {"1": 27, "2": 14, "3": 22, "4": 6, "5": 10, "6": 3, "7 to 54": 18}, "modes_that_carry_the_most_heat": [{"branch": 3, "at": "q = (1/9, 0, 0)", "equivalent_wavevectors": 4, "frequency_cm-1": 68, "speed_km_per_s": 8.1, "lifetime_ps": 14, "percent_of_heat": 6.6}, {"branch": 1, "at": "q = (1/9, 0, 0)", "equivalent_wavevectors": 4, "frequency_cm-1": 43, "speed_km_per_s": 4.9, "lifetime_ps": 35, "percent_of_heat": 6.0}, {"branch": 1, "at": "q = (1/9, 0, 1/5)", "equivalent_wavevectors": 8, "frequency_cm-1": 50, "speed_km_per_s": 4.3, "lifetime_ps": 27, "percent_of_heat": 5.7}, {"branch": 3, "at": "q = (0, 0, 1/5)", "equivalent_wavevectors": 2, "frequency_cm-1": 68, "speed_km_per_s": 9.0, "lifetime_ps": 20, "percent_of_heat": 4.9}, {"branch": 3, "at": "q = (1/9, 0, 1/5)", "equivalent_wavevectors": 8, "frequency_cm-1": 99, "speed_km_per_s": 7.7, "lifetime_ps": 5.1, "percent_of_heat": 3.4}, {"branch": 1, "at": "q = (1/9, 1/9, 0)", "equivalent_wavevectors": 4, "frequency_cm-1": 42, "speed_km_per_s": 3.3, "lifetime_ps": 48, "percent_of_heat": 3.1}, {"branch": 2, "at": "q = (0, 0, 1/5)", "equivalent_wavevectors": 2, "frequency_cm-1": 39, "speed_km_per_s": 5.1, "lifetime_ps": 39, "percent_of_heat": 3.0}, {"branch": 1, "at": "q = (0, 0, 1/5)", "equivalent_wavevectors": 2, "frequency_cm-1": 39, "speed_km_per_s": 5.1, "lifetime_ps": 39, "percent_of_heat": 3.0}], "heat_capacity_weighted_anharmonic_linewidth_percent_of_frequency": 3.3, "cubic_forces_at_classical_thermal_displacements_percent_of_harmonic": 13, "four_phonon_percent_of_heat_carrying_phonons_scattering": 10, "tunnelling_percent_of_conductivity": 12}, "structure": {"cell": {"a": 4.471, "c": 8.946}, "sites": [["Al", "2a", 0, 0, 0], ["V", "2a", 0, 0, 0.3374], ["Mo", "2a", 0, 0, 0.6648], ["O", "4c", 0.1976, 0.1976, 0.1626], ["O", "4c", 0.2016, 0.2016, 0.8382], ["O", "4c", 0.2036, 0.2036, 0.4971]], "relaxed_in": "r²SCAN+U (U = 1 eV on V and 2.7 eV on Mo)", "starting_structure": "a calculated one from the Alexandria database"}, "ground_state": {"method": "r²SCAN+U", "program": "dft", "energy_above_hull_meV_per_atom": 21, "magnetic_order": "antiferromagnetic"}, "notes_on_the_results": {"notes": ["The conductivity would be 10% higher without four-phonon scattering, and unchanged in the relaxation-time approximation.", "Our own correction for the longest sound waves, which phono3py's mesh samples poorly, gives 16% of the conductivity.", "The grains' walls are taken to scatter every phonon. The conductivity in grains includes 0.86 W/(m K) of tunnelling, which was calculated again with the walls' scattering added to the modes' widths. The values by axis within one grain include tunnelling.", "Tunnelling isn't calculated again for the mean values without four-phonon scattering and with one isotope of each element, but is held at 0.86 W/(m K).", "By the fitted force constants, the lowest optical mode at Γ is 106 cm⁻¹, moving the atoms mostly perpendicular to c, with 63% of its kinetic energy on Mo and 34% on V; and the lowest mode of the waves that double the cell, at A, is 73 cm⁻¹, moving the atoms mostly perpendicular to c, with 53% of its kinetic energy on Mo and 34% on V. A mode can be low because its atoms are heavy, so these shares needn't show which atom is held most loosely. But a separate calculation by frozen waves gave 56 cm⁻¹ for the lowest mode of the waves that double the cell. So at least one of the two calculations is off there, and the conductivity may be too.", "A separate calculation of its harmonic spectrum, by frozen waves, found no imaginary mode at its own wavevectors."]}, "run_times": {"this_property": ["Drawing of randomly displaced supercells: 2 s on 4 vCPUs (Intel Xeon).", "r²SCAN+U single point, 82 runs (spin-polarised): from 19 s (54 atoms, 12 k-points) to 2.6 min (90 atoms, 3×3×3 k-mesh) on 16 vCPUs, summing to 62 min.", "PBEsol+U single point, 5 runs (18 atoms, spin-polarised): from 11 s (36 k-points, light settings) to 40 s (216 k-points) on 4 vCPUs (AMD EPYC), summing to 95 s.", "PBEsol+U search for the lowest filling of the orbitals, 2 runs (18 atoms, spin-polarised, light settings): 11 s (18 k-points) and 51 s (16 k-points) on 4 vCPUs (AMD EPYC).", "PBEsol+U relaxation (18 atoms, 75 k-points, spin-polarised, 5 steps): 11 s on 16 vCPUs (AMD EPYC).", "PBEsol+U single point with band energies, 3 runs (18 atoms, 216 k-points, spin-polarised): from 21 s (bands at 68 k-points) to 24 s (bands at 67 k-points) on 16 vCPUs (AMD EPYC), summing to 69 s.", "PBEsol+U single point with band energies (18 atoms, 216 k-points, bands at 10 k-points, spin-polarised): 36 s on 4 vCPUs (AMD EPYC).", "PBEsol+U DFPT permittivity and Born charges with their ground state (18 atoms, 128 k-points, further k-points of its own for the field's response, spin-polarised): 53 s on 16 vCPUs (AMD EPYC).", "phono3py and FourPhonon, phonon Boltzmann transport with three-phonon scattering and randomly sampled four-phonon processes, after a fit of force constants to given forces (18 atoms, 405 three-phonon q-points): 2.6 min on 16 vCPUs (Intel Xeon).", "Together these used 18 vCPU-hours."]}}